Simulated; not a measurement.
{"formula": "NaSmTe2", "space_group": "R-3m", "property": "Seebeck coefficient against doping and temperature", "of": {"carriers": "electrons"}, "method": {"name": "Boltzmann equation at a constant relaxation time, on HSE06's bands without spin–orbit coupling, as our own script fitted them to its levels and r²SCAN's", "program": "Our DFT code and BoltzTraP2 26.3.1", "known_error": "In our only tests with gaps over 1 eV in r²SCAN, on three oxides and TiCoSb, whose gaps reach 2.2 eV, it fell short of all 14 measured coefficients, typically by a third. Those tests were with spin–orbit coupling."}, "notes": ["BoltzTraP2 interpolated the bands from 336 k-points that symmetry leaves distinct, and misses further points near the edges by about 2 meV.", "Each mass is that of one parabolic band with as many electrons and the same conductivity or Seebeck coefficient.", "The values without an axis are for grains of all orientations side by side.", "While one sign of carrier conducts, the coefficient depends on how the relaxation time changes with energy, and not on its length. The second set of values has scattering in proportion to the density of states, which in doped crystals missed measurements by more, nearly always falling short, and sometimes had the wrong sign.", "The highest power factor is sought among the dopings of 10¹⁷ to 10²¹ per cm³ that give the coefficient the carriers' own sign, and leave the Fermi level within 0.5 eV of the gap.", "Doping only moves the Fermi level in the static crystal's bands, which is crude at 10²¹ per cm³. Phonon drag and polarons are left out, and whether the crystal can be so doped or so heated isn't calculated.", "The remaining notes are on the crystal's structure and ground state.", "Sm is calculated as trivalent, with its 4f electrons held in the core, so their moment and levels are left out. Its PAW file is pslibrary's, regenerated with an added f projector that was set by agreement with VASP.", "Sm's empty 4f level may really lie below the conduction band, and narrow the gap.", "The gap in r²SCAN+rVV10 is typically 20 to 30% too narrow, by our tests.", "With spin–orbit coupling a gap in r²SCAN+rVV10 is usually too narrow, so it needn't be nearer the real one than the gap without.", "The ground state's values with spin–orbit coupling are our DFT code's without it, plus the changes that VASP finds in r²SCAN, since our DFT code can't add it with our PAW files that hold 4f electrons in the core."], "caution": "Some of these results are doubtful; see the notes after them.", "values": {"net_doping_per_cm3": [1e+18, 1e+19, 1e+20, 1e+21], "seebeck_coefficient_microvolt_per_K": {"300 K": [-507, -311, -134, -36], "600 K": [-599, -402, -212, -71], "900 K": [-655, -457, -264, -104]}, "seebeck_coefficient_with_scattering_by_density_of_states_microvolt_per_K": {"300 K": [-456, -262, -96, -14], "600 K": [-546, -349, -163, -32], "900 K": [-598, -400, -208, -54]}, "seebeck_coefficient_by_axis_microvolt_per_K": {"a": {"300 K": [-508, -312, -135, -37], "600 K": [-601, -404, -214, -75], "900 K": [-659, -461, -268, -110]}, "c": {"300 K": [-505, -309, -131, -30], "600 K": [-593, -395, -205, -57], "900 K": [-642, -444, -250, -80]}}, "conductivity_over_relaxation_time_1e18_per_ohm_m_s": {"300 K": [0.067, 0.67, 6.5, 55], "600 K": [0.064, 0.63, 6.2, 53], "900 K": [0.06, 0.6, 5.9, 52]}, "conductivity_over_relaxation_time_by_axis_1e18_per_ohm_m_s": {"a": {"300 K": [0.075, 0.75, 7.3, 64], "600 K": [0.072, 0.72, 7.1, 63], "900 K": [0.069, 0.68, 6.8, 61]}, "c": {"300 K": [0.052, 0.52, 4.9, 36], "600 K": [0.047, 0.47, 4.6, 35], "900 K": [0.043, 0.43, 4.1, 32]}}, "undoped_seebeck_coefficient_microvolt_per_K": {"900 K": -237}, "undoped_seebeck_coefficient_with_scattering_by_density_of_states_microvolt_per_K": {"900 K": -363}, "undoped_seebeck_coefficient_by_axis_microvolt_per_K": {"a": {"900 K": -199}, "c": {"900 K": -378}}, "undoped_conductivity_over_relaxation_time_1e18_per_ohm_m_s": {"900 K": 0.00027}, "undoped_conductivity_over_relaxation_time_by_axis_1e18_per_ohm_m_s": {"a": {"900 K": 0.00032}, "c": {"900 K": 0.00018}}, "undoped_carriers_of_each_sign_per_cm3": {"900 K": 2800000000000000.0}, "fermi_level_above_the_conduction_band_bottom_eV": {"300 K": [-0.09, -0.03, 0.06, 0.29], "600 K": [-0.23, -0.11, 0.02, 0.28], "900 K": [-0.4, -0.22, -0.03, 0.26]}, "conductivity_mass_in_electron_masses": {"300 K": [0.42, 0.42, 0.43, 0.52], "600 K": [0.44, 0.44, 0.45, 0.53], "900 K": [0.47, 0.47, 0.48, 0.55]}, "seebeck_mass_in_electron_masses": {"300 K": [1.1, 1.1, 1.1, 1.2], "600 K": [1.1, 1.1, 1.1, 1.2], "900 K": [1.2, 1.2, 1.2, 1.3]}, "highest_power_factor_over_relaxation_time_1e10_W_per_m_K2_s": {"300 K": 12, "600 K": 32, "900 K": 57}, "doping_at_that_power_factor_per_cm3": {"300 K": 1e+20, "600 K": 3e+20, "900 K": 6e+20}, "seebeck_coefficient_at_that_power_factor_microvolt_per_K": {"300 K": -132, "600 K": -138, "900 K": -136}, "gap_of_these_bands_eV": 1.72}, "structure": {"cell": {"a": 4.469, "c": 22.27}, "sites": [["Na", "3a", 0, 0, 0], ["Sm", "3b", 0, 0, 0.5], ["Te", "6c", 0, 0, 0.2467]], "relaxed_in": "r²SCAN+rVV10", "starting_structure": "a calculated one from the Materials Project"}, "ground_state": {"method": "r²SCAN+rVV10", "program": "our DFT code", "energy_above_hull_meV_per_atom": 0, "magnetic_order_without_4f_moments": "none"}, "notes_on_the_results": {"notes": ["The bands are r²SCAN's, corrected by a fit to HSE06's own levels at 58 k-points. Near the edges the fit misses a point that is left out of it by about 1 meV, on average.", "The bands have a gap of 1.72 eV, against a gap of 1.41 eV in r²SCAN. The 4f electrons of Sm are held in the core. That leaves out their moments, which would scatter the carriers, and their levels, which may lie in the gap and trap them.", "Within 0.3 eV of their bottom, the conduction bands have minima at the zone-boundary point k = (0, 0.5, 1) (3 valleys). Here k is in the reciprocal axes of the conventional cell. Valleys with a barrier of under 15 meV between them count as one.", "These bands leave out spin–orbit coupling, which our DFT code can't give with the PAW files that we made to hold 4f in the core. It would change the coefficient wherever it splits or moves a band's edge. In VASP's r²SCAN, the bands have a gap of 1.11 eV with it, and a gap of 1.41 eV without.", "The undoped values hang on the gap, and the coefficient above all on the assumption that electrons and holes have the same relaxation time. At 900 K they hold only for a perfect crystal, since a real one's defects can outnumber so few carriers. At 900 K the coefficient can be tens of μV/K off, since the sums count no state over 18 kT from the Fermi level. At 300 and 600 K the gap is too wide for the sums to give them.", "The remaining notes are on the crystal's structure and ground state.", "The ground state's band edges weren't searched for again with spin–orbit coupling, so its gap with that may be too wide."]}, "run_times": {"this_property": ["Our DFT code, r²SCAN single point, 2 runs (4 atoms): 5 s (75 k-points) and 8 s (338 k-points) on 4 vCPUs (Intel Xeon 6975P-C).", "Our DFT code, r²SCAN single point with band energies, 7 runs (4 atoms, 75 k-points): from 3 s (bands at 9 k-points) to 11 s (bands at 42 k-points) on 4 vCPUs, summing to 44 s.", "Gaussian-process model of a hybrid's correction to the bands, 3 runs: 1 s each on 4 vCPUs (AMD EPYC), summing to 3 s.", "Our DFT code, HSE06 single point with band energies, 2 runs (4 atoms, 64 k-points, light settings): 72 s (bands at 28 k-points) and 84 s (bands at 20 k-points) on 16 vCPUs (Intel Xeon).", "BoltzTraP2, band interpolation and Boltzmann transport (4 atoms, 5 bands, 336 irreducible k-points): 13 s on 4 vCPUs (AMD EPYC).", "BoltzTraP2, band interpolation and search for valleys (4 atoms, 5 bands, 336 irreducible k-points): 12 s on 4 vCPUs (AMD EPYC).", "Together these used 47 vCPU-minutes."]}}